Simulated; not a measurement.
{"formula": "Sr4CoTiO8", "space_group": "Cmmm", "property": "effective masses", "method": {"name": "r²SCAN+U without spin–orbit coupling or phonons, as the bare bands' conductivity masses, averaged over each edge's carriers at 300 K", "program": "The DFT code and BoltzTraP2 26.3.1"}, "notes": ["A carrier's mass is the harmonic mean over directions.", "The distance to the next band is the least at one k-point, among the states within 0.1 eV of the edge.", "The moments are held in their order, which a real crystal may have lost at 300 K. Another order, even of nearly the same energy, can halve or double a heavy mass.", "These masses can depend strongly on the U, and with the same U two codes differed by a quarter in one of our tests. Real carriers in such a crystal may hop as small polarons, which are left out.", "The remaining notes are on the crystal's structure and ground state.", "In our tests on oxides, the gap in r²SCAN with a U missed measured ones by 0.5 eV on average, and was about as often too wide as too narrow.", "r²SCAN+U can choose the wrong magnetic order, or give one to a crystal that really has none."], "caution": "Some of these results are doubtful; see the notes after them.", "structure": {"cell": {"a": 5.403, "b": 12.521, "c": 5.396}, "sites": [["Sr", "4i", 0, 0.3554, 0], ["Sr", "4j", 0, 0.1436, 0.5], ["Co", "2a", 0, 0, 0], ["Ti", "2c", 0.5, 0, 0.5], ["O", "4i", 0, 0.1541, 0], ["O", "4j", 0, 0.3417, 0.5], ["O", "8o", 0.2459, 0, 0.2449]], "relaxed_in": "r²SCAN+U (U = 2.3 eV on Co and 1.4 eV on Ti)", "starting_structure": "a guess, made by putting other elements into another crystal's structure, and relaxing or resizing it with learned potentials"}, "values": {"electron_mass_mₑ": 4.5, "electron_masses_by_direction_mₑ": {"along c": 3.2, "along a": 3.2, "along b": 20}, "electron_density_of_states_mass_mₑ": 7.6, "effective_density_of_conduction_states_at_300_K_per_cm3": 5.3e+20, "distance_to_the_next_conduction_band_of_its_spin_eV": 0.0, "hole_mass_mₑ": 2.7, "hole_masses_by_direction_mₑ": {"along b": 1.7, "along a": 2.7, "along c": 6.2}, "hole_density_of_states_mass_mₑ": 5.0, "effective_density_of_valence_states_at_300_K_per_cm3": 2.8e+20, "distance_to_the_next_valence_band_of_its_spin_eV": 0.0}, "ground_state": {"method": "r²SCAN+U", "program": "dft", "energy_above_hull_meV_per_atom": 0, "magnetic_order": "antiferromagnetic"}, "notes_on_the_results": {"notes": ["The gap of these bands, 1.56 eV, is well under HSE06's, 2.69, but HSE06 can overstate the gaps of such compounds, so either may be the nearer.", "The magnetic cell is twice as large as the crystal's primitive cell. That folds the bands, so the next band can be the same one, brought from another wavevector."], "on_the_method": {"known_error": "We have no test on magnets or on bands as narrow as its electrons', whose masses depend strongly on the functional and the U, and whose real carriers often hop as small polarons."}}, "run_times": {"this_property": ["r²SCAN+U single point with band energies, 7 runs (28 atoms, 120 k-points, spin-polarised): from 26 s (bands at 1 k-point) to 2.3 min (bands at 320 k-points) on 16 vCPUs (AMD EPYC), summing to 9.6 min.", "BoltzTraP2, band interpolation and Boltzmann transport (28 atoms, 28 bands, 817 irreducible k-points): 33 s on 4 vCPUs (Intel Xeon).", "Together these used 2.6 vCPU-hours."]}}